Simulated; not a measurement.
{"formula": "MgZn2Te3", "space_group": "Cc", "property": "point defect", "of": {"defect": "Al on Zn's site", "site": ["Zn", "4a", 0.0011, 0.417, -0.0005]}, "method": {"name": "DD-RSH-CAM supercell at one k-point, with the atoms held where r²SCAN+rVV10 left them after a search in PBEsol, and corrected for its size", "program": "VASP 6.6.1, with our DFT code for the band gap and the permittivities, and pydefect 0.10.1 for the correction", "known_error": "Seventeen donors' levels were 0.19 eV from measured ones on average, but the six deeper than 0.1 eV were 0.4 off and the worst 1.7."}, "notes": ["Charges from +1 to −1 were calculated, in a supercell of 48 atoms whose images lie 11.6 Å apart. There, at one mean-value k-point, away from Γ, VASP relaxed 13 defect structures with PBEsol, and then, with r²SCAN+rVV10, the best at each charge that the defect held. A relaxation stops, often at its first step in the second functional, once it is predicted to gain under 4 meV more in the first or 8 meV in the second, and that gain is counted. One that runs out of steps may have up to 50 meV left. The size correction (after Kumagai and Oba) uses a static permittivity of 9.2 to 9.3 by axis. Of two sites it is on the one that is lowest at a charge of +1, by 0.01 eV in PBEsol. Its other charges were started only there, and on another site its levels may differ.", "VASP then ran DD-RSH-CAM on four of the defect's structures and on the perfect cell, with the atoms held. Those are the states that were stable in r²SCAN or might become so, and the hybrid hasn't tested any other charge. The valence-band top is the perfect cell's highest level, moved by r²SCAN's step from its k-point to the true top, and the gap of 3.1 eV is DD-RSH-CAM's by our DFT code. These values leave out spin–orbit coupling, which narrows the ground state's gap by 0.25 eV. DD-RSH-CAM's share of exact exchange falls from 100% at short range to 15% at long range, which is the inverse of the crystal's electronic permittivity, and is half way between at 0.4 Å.", "Only the nearest neighbours are listed, so longer bonds may be left out.", "The remaining notes are on the crystal's structure and ground state.", "The gap in r²SCAN+rVV10 is typically 20 to 30% too narrow, by our tests.", "With spin–orbit coupling a gap in r²SCAN+rVV10 is usually too narrow, so it needn't be nearer the real one than the gap without."], "structure": {"cell": {"a": 7.594, "b": 13.187, "c": 7.57, "beta": 109.24}, "sites": [["Mg", "4a", 0, 0.0854, 0], ["Zn", "4a", 0.0005, 0.2537, 0.4993], ["Zn", "4a", 0.0011, 0.417, -0.0005], ["Te", "4a", 0.3681, 0.4094, 0.1139], ["Te", "4a", 0.3702, 0.2424, 0.6284], ["Te", "4a", 0.3875, 0.082, 0.1295]], "relaxed_in": "r²SCAN+rVV10", "starting_structure": "a calculated one from the Alexandria database"}, "values": {"host_band_gap_eV": 3.13, "stable_charges": [1, -1], "transition_levels": [{"charges": "+1/-1", "above_valence_band_eV": 2.57, "below_conduction_band_eV": 0.56}]}, "ground_state": {"method": "r²SCAN+rVV10", "program": "our DFT code", "energy_above_hull_meV_per_atom": 15, "magnetic_order": "none"}, "notes_on_the_results": {"notes": ["As the Fermi level rises through the gap, the defect's charge goes from +1 to −1. (+1/−1) lies 2.57 eV above the valence-band top and 0.56 eV below the conduction-band bottom. It takes more than one electron at once (negative U), and there the charge 0 lies 0.37 eV higher.", "Counting from the valence-band top, the study from r²SCAN+rVV10's energies, in HSE06's gap of 2.6 eV, has (+1/−1) at 2.27 eV. That puts (+1/−1) 0.32 eV below HSE06's conduction-band bottom.", "At a charge of +1, it has 4 Te at 2.66 Å, where Zn had 4 Te at 2.64 Å. At a charge of −1, it has 3 Te at 2.72 to 2.79 Å and 2 Mg at 2.92 to 2.95 Å, where Zn had 4 Te at 2.64 Å (of which 1 Te is now 4.16 Å away), and lies 1.7 Å off the site."]}, "run_times": {"this_property": ["Our DFT code, r²SCAN DFPT permittivity and Born charges with their ground state (12 atoms, 36 k-points, 108-point k-mesh for the density and further k-points of its own for the field's response): 10 min on 4 vCPUs (Intel Xeon 6975P-C).", "Our DFT code, RPA@r²SCAN dielectric matrix at one q-point with its ground state (12 atoms, 1 k-point, 1,493 empty bands, 150 eV screening cutoff): 29 s on 16 vCPUs (AMD EPYC).", "Our DFT code, DD-RSH-CAM single point (12 atoms, 3×3×3 k-mesh): 1.9 min on 16 vCPUs (AMD EPYC).", "Our DFT code, DD-RSH-CAM's screened stand-in single point with band energies (12 atoms, 3×3×3 k-mesh, bands at 3 k-points): 2.5 min on 16 vCPUs (AMD EPYC).", "Our DFT code, r²SCAN single point, 2 runs (12 atoms): 14 s (3×3×3 k-mesh) and 23 s (5×5×5 k-mesh) on 4 vCPUs.", "Our DFT code, r²SCAN single point with band energies, 3 runs (12 atoms): from 13 s (3×3×3 k-mesh, bands at 5 k-points) to 76 s (4×4×4 k-mesh, bands at 4 k-points) on 4 vCPUs, summing to 1.9 min.", "Our DFT code, HSE06 single point with band energies (12 atoms, 3×3×3 k-mesh, bands at 3 k-points): 2.2 min on 16 vCPUs (AMD EPYC).", "Our DFT code, r²SCAN DFPT Γ-point phonons, permittivity and Born charges with their ground state (12 atoms, 36 k-points, 6×6×6 k-mesh for the density and further k-points of its own for the field's response): 9 s on one H100 GPU.", "pydefect, finite-size charge corrections, 17 runs: 2 to 3 s each on 4 vCPUs, summing to 38 s.", "Its runs, timed or not, include those on the perfect crystal, and the semilocal search for the defect's structures."]}}